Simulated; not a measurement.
{"property": "XPS core-level shifts at a defect", "host": "wurtzite AlN", "formula": "AlN", "space_group": "P6_3mc", "defect": "Si on a site of Al next to Zn on a site of Al", "symbol": "Si_Al–Zn_Al(0)", "charge": 0, "series": ["Core-level shifts of Si in wurtzite AlN", "Core-level shifts of Zn in wurtzite AlN", "Core-level shifts of the host's atoms around a guest on a site of Al next to Zn on a site of Al in wurtzite AlN"], "method": "Every value is calculated by DFT, and not measured, in the plane-wave PAW program VASP 6.6.1. The cell has 160 sites, on a lattice from r²SCAN in our DFT code, with one mean-value k-point, a cutoff of 410 eV, a finer grid for the density than usual and the PAW files Al_GW, N, Si_GW and Zn. The start is the lowest state of this charge in an earlier search of many sites, shapes and spins, in r²SCAN and HSE06. Its relaxation is in the meta-GGA r²SCAN, as a closed shell. That state's bonds, charges and core levels are used to choose at most three atoms, within 5.5 Å of the defect. On that structure, r²SCAN, the screened hybrid HSE06 and the GGA PBEsol give each one's binding energy as the difference of two total energies (ΔSCF), without and with a whole core hole. Its electron leaves the cell, the valence electrons relax, and the atoms and the other core electrons are held. The hole has no spin, and there is no spin–orbit coupling. Such an energy holds a constant of the PAW file, so only its shift is given, from a reference in the same supercell. Our own code aligns each cell with the perfect one by its far atoms' core levels, and takes out the potential of a charged defect's images, as Kumagai and Oba's point charges (Phys. Rev. B 89, 195205) in the crystal's calculated static permittivity. Bader charges are from critic2, with the smooth valence density summed in the whole density's basins, so they can differ from all-electron ones. The warm-ups start from neutral atoms' density, which in a charged cell draws a harmless warning from VASP's mixer (BRMIX).", "definitions": "A positive shift is to a higher binding energy. It's that between two peaks of one sample, with one Fermi level, in the limit of few defects. A defect that moves the Fermi level also moves all the peaks together, which isn't counted. A charged defect's own potential is counted, with no screening by free carriers or by a nearby defect of the other sign. The initial-state part is from the Kohn–Sham core level in the ground state, and the screening part is the rest, which is negative where the electrons screen the hole better than at the reference. The final state is the one that an SCF with a closed shell reached, and there are no satellites, widths or intensities. Few atoms lie beside a dilute defect, so a shift doesn't show that its peak could be seen. A small v is a vacancy.", "lab_check": "This method missed its lab check, whose mark was a mean miss of 25%. On 36 shifts of a host's atom with one or two known bonds changed, r²SCAN's mean miss was 0.63 eV, or 56% of the measured shifts' mean size (59% in HSE06 and 52% in PBEsol). Of the 34 that were measured at 0.3 eV or more, it gave 33 the right sign and 1 almost no shift, but it gave the smaller shift of Si–H in silicon the wrong sign. All are lines of O, C, Si, Ge or As, so no metal's line was checked, and none was measured at a lone defect in a bulk crystal. They are of the same bond at a surface, at an interface or in a film, where its strain, screening and charge differ. Our shift was too large in 13 of the 14 where our defect was charged (mostly O–H), and too small in 15 of the 22 where it was neutral. On 6 shifts between two forms of a guest, mostly in heavily doped or implanted samples, r²SCAN's mean miss was 2.55 eV (89%), with every sign right. Most of that miss is from two shifts in SiO₂ between forms of opposite charge, which it made about 2.5 times too large.", "known_error": "In our tests in r²SCAN, a cell about twice as large moved 35 shifts at 16 charged defects by a mean 0.02 eV (1.5% of their mean size) and at most 0.08, and 12 shifts at 6 neutral ones by a mean 0.04 eV (6%) and at most 0.15, at a deep defect in silicon. A cutoff of 600 eV with harder PAW files for the light elements moved 20 shifts by a mean 0.01 eV (0.7%). Like atoms' core levels in the perfect cells differ by up to 0.04 eV, and mostly by under 0.01, so a shift of under 0.1 eV means little. Searching 61 defects again, with three times the random moves, found a lower state at 7 of their 183 stable charges (4%).", "notes": ["In our tests on a few gas molecules, the frozen core of this PAW file for Si made Si 2p shifts about 10% larger than all-electron ΔSCF's in PySCF with bonds to F or Cl, and about 20% with bonds to O."], "lines": [{"line": "Si 2p", "atom": "Si1", "which": "the defect's own Si", "neighbours_in_r²SCAN": "4 N at 1.73 to 1.79 Å", "Bader_charge_in_r²SCAN_e": 3.05, "against": "the line of Si_Al(+1) in the same crystal", "shift_eV": {"r²SCAN": -0.64, "HSE06": -0.64, "PBEsol": -0.62}, "agreement_between_methods": "The three methods agree on the sign. They span 0.02 eV, or 3% of their mean size.", "parts_in_r²SCAN_eV": {"initial_state": -0.64, "screening": 0.0}, "alignment_and_images_included_in_r²SCAN_eV": -0.45, "reference_sites_in_r²SCAN": [{"neighbours": "4 N at 1.78 Å", "Bader_charge_e": 3.05}]}, {"line": "Zn 2p", "atom": "Zn2", "which": "the defect's own Zn", "neighbours_in_r²SCAN": "4 N at 2.00 to 2.08 Å", "Bader_charge_in_r²SCAN_e": 1.08, "against": "the line of Zn_Al(-1) in the same crystal", "shift_eV": {"r²SCAN": 0.62, "HSE06": 0.62, "PBEsol": 0.6}, "agreement_between_methods": "The three methods agree on the sign. They span 0.02 eV, or 3% of their mean size.", "parts_in_r²SCAN_eV": {"initial_state": 0.61, "screening": 0.01}, "alignment_and_images_included_in_r²SCAN_eV": 0.43, "reference_sites_in_r²SCAN": [{"neighbours": "4 N at 2.02 to 2.03 Å", "Bader_charge_e": 1.08}]}, {"line": "N 1s", "atom": "N3", "which": "the N whose bonds the defect changes most, or one of several such, which is on or near a site of its own, 1.7 Å from the nearest part of the defect", "neighbours_in_r²SCAN": "1 Si at 1.73 Å, 2 Al at 1.89 to 1.90 Å and 1 Zn at 2.08 Å", "Bader_charge_in_r²SCAN_e": -2.27, "against": "the line of N in the perfect crystal", "shift_eV": {"r²SCAN": 0.24, "HSE06": 0.24, "PBEsol": 0.25}, "agreement_between_methods": "The three methods agree on the sign. They span 0.01 eV, or 4% of their mean size.", "parts_in_r²SCAN_eV": {"initial_state": 0.35, "screening": -0.11}, "alignment_and_images_included_in_r²SCAN_eV": -0.02, "reference_sites_in_r²SCAN": [{"neighbours": "4 Al at 1.89 to 1.90 Å", "Bader_charge_e": -2.41}]}], "structure_in_r²SCAN": {"shape": "One Si lies on a 4-fold site of Al, with 4 N at 1.73 to 1.79 Å. One Zn lies on a 4-fold site of Al, with 4 N at 2.00 to 2.08 Å. Those two atoms are 3.13 Å apart.", "largest_force_eV_per_Å": 0.02, "triplet_above_the_closed_shell_at_this_structure_and_k_point_eV": 5.41, "nearest_and_most_shifted_atoms": {"columns": "atom, x, y and z (Å from the defect's middle), Bader charge (e), and initial-state shift (eV; Al 2p, N 1s, Si 2p and Zn 2p) from its own site in the perfect crystal, or for one of the defect's own atoms from its reference", "rows": ["Si1 0.770 1.361 -0.014 +3.05 -0.64", "Zn2 -0.770 -1.361 0.014 +1.08 +0.61", "N3 -0.681 0.625 -0.610 -2.27 +0.35", "N4 2.237 0.513 -0.574 -2.40 +0.81", "N5 0.797 3.058 -0.572 -2.40 +0.76", "N6 0.781 1.355 1.775 -2.40 +0.76", "N7 0.872 -2.298 -0.642 -2.25 -0.48", "N8 -2.419 -2.288 -0.641 -2.25 -0.47", "N9 -0.773 -1.341 2.033 -2.26 -0.38", "Al10 0.774 -2.244 2.491 +2.42 -0.21", "Al11 -0.787 0.441 2.478 +2.41 +0.02", "Al12 -2.327 -2.241 2.489 +2.41 -0.22", "Al13 0.780 3.156 2.463 +2.41 +0.26", "Al14 -0.760 0.460 -2.506 +2.41 +0.05", "Al15 0.781 3.126 -2.522 +2.41 +0.24", "Al16 2.339 0.443 2.462 +2.41 +0.25", "Al17 3.884 1.364 -0.012 +2.41 +0.29"]}, "references": {"Si_Al(+1)": "One Si lies on a 4-fold site of Al, with 4 N at 1.78 Å.", "Zn_Al(-1)": "One Zn lies on a 4-fold site of Al, with 4 N at 2.02 to 2.03 Å."}, "primitive_cell_Å": ["3.1071 0.0000 0.0000", "-1.5536 2.6908 0.0000", "0.0000 0.0000 4.9789"], "supercell_matrix": [[-4, 0, 0], [1, -2, 2], [2, 5, 0]], "nearest_image_Å": 12.4}, "run_times": ["r²SCAN relaxation in VASP, with core levels and a triplet's single point, 3 runs (160 atoms): 284 to 348 s each on 16 vCPUs (AMD EPYC, Intel Xeon).", "r²SCAN relaxation of the perfect cell in VASP, with core levels (160 atoms): 212 s on 16 vCPUs (AMD EPYC).", "r²SCAN single point in VASP, and its Bader charges in critic2, 4 runs (160 atoms): 249 to 453 s each on 16 vCPUs (AMD EPYC, Intel Xeon).", "r²SCAN single points without a core hole and with each, in VASP, from a semilocal warm-up, 4 runs (160 atoms): 265 to 823 s each on 16 vCPUs (AMD EPYC, Intel Xeon).", "HSE06 single point without a core hole, in VASP, from a semilocal warm-up, 4 runs (160 atoms): 517 to 895 s each on 16 vCPUs (AMD EPYC).", "HSE06 single point with a core hole, in VASP, from a semilocal warm-up, 6 runs (160 atoms): 332 to 676 s each on 16 vCPUs (AMD EPYC, Intel Xeon).", "PBEsol single points without a core hole and with each, in VASP, from a semilocal warm-up, 4 runs (160 atoms): 110 to 328 s each on 16 vCPUs (AMD EPYC).", "PBEsol single point without a core hole, in VASP, from a semilocal warm-up (160 atoms): 184 s on 16 vCPUs (AMD EPYC)."]}